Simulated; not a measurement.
{"formula": "Pd8Se", "space_group": "I4/mmm", "property": "orbital make-up of the electronic states", "method": {"name": "r²SCAN, with Löwdin's projections of the states", "program": "our DFT code", "known_error": "In our tests on 61 crystals, our DFT code and VASP agreed within 0.05 eV on a centre and 1 point on a share nine times in ten, but another choice of orbitals often changes a share by 10 to 60% of itself, and typically moves a centre by 0.1 eV, or by 0.3 for an early metal's d and 0.7 for a metal's p."}, "notes": ["Our DFT code projects the states on free atoms' orbitals, made orthogonal by Löwdin's method, and our own script averages over energy, so counts and shares are approximate.", "A shell's centre is the mean energy of the middle 80% of its filled states, over all its element's atoms, and its marks are the means around their 10% and 90% points. Its count includes its share of the bonds, so a formally empty shell has one too.", "Energies are from the Fermi level, and states are counted down to −12 eV, or −17 for Se 4p. A shell may have gaps between its marks, so its centre is a mean and needn't be a level. Weight in a distant band can pull a mark far out, and the centre too.", "Densities of states are of both spins, and are converged to about 5%, except beside narrow peaks and in dips. Those at the Fermi level are averaged over about 0.1 eV, so beside a steep edge they take in its tail.", "The rest of the states lies in shells that aren't named, such as most elements' outer s, or in no orbital, as between the atoms. Most metals' empty p shells aren't projected on, so their neighbours' counts and shares take in part of that weight.", "These states are calculated without spin–orbit coupling, which would split Se 4p."], "values": {"filled_shells": {"Pd 4d": {"electrons_per_atom": 9.3, "centre_eV": -2.51, "lower_mark_eV": -4.6, "upper_mark_eV": -0.6}, "Se 4p": {"electrons_per_atom": 4.0, "centre_eV": -5.41, "lower_mark_eV": -6.7, "upper_mark_eV": -1.7}}, "states_at_the_fermi_level_per_eV_per_atom": 1.32, "mean_states_per_eV_per_atom_in_ranges_from_the_fermi_level": {"−1.5 to 0 eV": 1.72, "−0.3 to 0 eV": 1.4, "0 to 0.3 eV": 0.95, "0 to 1.5 eV": 0.46}, "shares_at_the_fermi_level_percent": {"Pd 4d": 89, "Se 4p": 5, "the rest": 6}, "states_at_the_fermi_level_per_eV_per_atom_of_its_element": {"Pd 4d": 1.32, "Se 4p": 0.65}}, "structure": {"cell": {"a": 8.33, "c": 3.933}, "sites": [["Pd", "8h", 0.3324, 0.3324, 0], ["Pd", "8i", 0.3336, 0, 0], ["Se", "2a", 0, 0, 0]], "relaxed_in": "r²SCAN", "starting_structure": "a calculated one from the Alexandria database"}, "ground_state": {"method": "r²SCAN", "program": "our DFT code", "energy_above_hull_meV_per_atom": 75, "magnetic_order": "none"}, "notes_on_the_results": {"notes": ["Within 1.5 eV of the Fermi level the density of states, per eV and atom and averaged over about 0.1 eV, is highest (2.28) at −0.70 eV. Within 1.5 eV of the Fermi level it is lowest (0.26) at +1.45 eV."]}, "run_times": {"this_property": ["Our DFT code, r²SCAN single point with density of states (9 atoms, 10×10×10 k-mesh, 18×18×18 k-mesh for the density of states): 37 s on 16 vCPUs (AMD EPYC)."]}}